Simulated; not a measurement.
{"formula": "CaAg2Zn4", "space_group": "I4/mmm", "property": "plasma frequency and Fermi velocity", "method": {"name": "r²SCAN", "program": "The DFT code and BoltzTraP2 26.3.1", "known_error": "In our tests on 28 metals, its plasma frequencies missed the measured ones by 13% in the median and were mostly too high, most of all in the magnets Fe and FeSn, at 1.7 and 2.6 times the measured."}, "notes": ["BoltzTraP2 interpolated the bands from 163 irreducible k-points. The sums over the Fermi surface are at 300 K, without spin–orbit coupling. The plasma frequency is Drude's, unscreened. All electrons are taken to have one mean free path λ, which isn't calculated. Correlations that make electrons heavier are left out."], "structure": {"cell": {"a": 6.738, "c": 5.359}, "sites": [["Ca", "2a", 0, 0, 0], ["Ag", "4d", 0, 0.5, 0.25], ["Zn", "8h", 0.313, 0.313, 0]], "relaxed_in": "r²SCAN", "starting_structure": "a calculated one from the Alexandria database"}, "values": {"plasma_frequency_eV": 5.36, "rms_fermi_velocity_1e5_m_per_s": 8.01, "resistivity_times_mean_free_path_1e-16_ohm_m2": 14.5, "lowest_plasma_frequency_eV": 5.2, "highest_plasma_frequency_eV": 5.43, "resistivity_times_mean_free_path_along_best_axis_1e-16_ohm_m2": 14.1, "resistivity_times_mean_free_path_along_worst_axis_1e-16_ohm_m2": 15.5}, "ground_state": {"method": "r²SCAN", "program": "dft", "energy_above_hull_meV_per_atom": 41, "magnetic_order": "none"}, "notes_on_the_results": {"notes": ["The plasma frequency is 5.43 eV in the ab plane and 5.20 along c, with a root mean square of 5.36. On their own k-mesh, these sums have 0.30 states per eV and atom at the Fermi level.", "The resistivity times λ is 14.1 × 10⁻¹⁶ Ω m² in the ab plane and 15.5 along c, with a harmonic mean of 14.5."]}, "run_times": {"this_property": ["r²SCAN single point with band energies, 2 runs (7 atoms, 320 k-points): 11 s (bands at 75 k-points) and 17 s (bands at 163 k-points) on 4 vCPUs (AMD EPYC).", "r²SCAN single point with band energies (7 atoms, 320 k-points, bands at 320 k-points): 11 s on 16 vCPUs (AMD EPYC).", "BoltzTraP2, band interpolation and Boltzmann transport, 2 runs (7 atoms, 4 bands): 10 s (163 irreducible k-points) and 12 s (75 irreducible k-points) on 4 vCPUs (AMD EPYC).", "Together these used 6.3 vCPU-minutes."]}}